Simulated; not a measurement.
{"material": "amorphous Ga₀.₉Zr₀.₁O₁.₅₅ on monolayer WS₂", "family": "amorphous insulators on monolayer channels", "design": {"channel": "WS2", "host": "Ga", "guest": "Zr", "share": 0.1, "nitrogen": 0}, "what": "one periodic stack of amorphous Ga₀.₉Zr₀.₁O₁.₅₅ and monolayer WS₂, with two interfaces", "formula": "Ga46W12Zr5H8O83S24", "method": "A stack is periodic, with one perfect trigonal prismatic sheet of 12 formula units between the two faces of a film of the insulator. The film was melted and quenched alone by the learned potential PET-MAD, with every mass set to 25 u, and four hydrogens on each face, which extra anions balance (two H₂O in an oxide). Restraints kept it within 21 Å, the anions apart, and each hydrogen on an anion near its face. That potential, with D3's dispersion, laid the sheet on the film and set the stack's height. Then r²SCAN+rVV10 relaxed its atoms for up to about eight steps at Γ, and r²SCAN at one other k-point lined up the sheet and the film's middle by the potentials at their atoms. The insulator's edges are medians over 6 cells of the glass alone, which PET-MAD quenched and r²SCAN relaxed. They are from PBE0 with 1/ε∞ of exact exchange, in one snapshot of PET-MAD's zero-point and 300 K vibrations. The sheet is cut from the 2H crystal, as r²SCAN+rVV10 relaxes that. Its edges are the free sheet's in HSE06, each moved as spin–orbit coupling moves r²SCAN's. The code is our DFT code, but for the crystal, the spin–orbit shifts and the glass's ε∞, which are VASP's.", "check_against_measurements": {"summary": "This method failed its check, against 20 barriers for holes by photoemission on MoS₂ and WS₂ of one or more layers. A change of insulator was 1.31 eV off (root mean square), where 0.5 was allowed and predicting no change gives 1.28. The values were 1.0 eV off, and the worst, one each of TiO₂ and ZnO, 2.5 eV. Three changes of channel on silica were 0.95 eV off, against 0.57. Six conduction edges by internal photoemission were from 0.4 eV too low to 1.4 eV too high. These figures are from before hydrogen was tethered to the anions in the melt. The channel's gap, which the barrier for electrons subtracts, is unchecked, as are the density, the permittivity and the bonds.", "properties": {}}, "caveats": ["The barriers rest on the dipoles of the film's faces, which the potential and the assumed amount of hydrogen set, and the standard errors leave that out. The potential feels no long-range field, and nothing keeps a film unpolarised. So a stack's barriers are for the film's middle, between faces whose own can differ by 2 eV. An insulator that is grown on a sheet may meet it quite differently, and its screening of the sheet's gap isn't included.", "A stack has a gap if r²SCAN gives it over 0.3 eV at its one k-point. The others are averaged in, and the mean is unsound if they are the majority.", "By our own rule, a cell is partly crystallised if its cations' strongest Bragg peak is over half a perfect crystal's. Glassy ones have 0.15 to 0.4 of it, and some lie between.", "The hybrid's gaps of these glasses can miss those of real films by about 2 eV either way. Silica's is 9.9 eV against a measured 8.9 (Afanas'ev and Stesmans, 2000).", "The quick quench leaves defects in some films, such as molecules of water, or silicon with under four anions."], "this_stack": {"electron_barrier_ev": -0.068, "hole_barrier_ev": 2.905, "r2scan_gap_at_one_k_point_ev": 2.043}, "mean_of_all_stacks": {"electron_barrier_ev": -0.029, "hole_barrier_ev": 2.863, "percent_with_a_gap": 100.0}, "partly_crystallised": false, "strongest_bragg_peak_of_the_cations": 0.204, "closest_pair_across_without_hydrogen": {"atoms": "S–O", "angstrom": 3.04}, "hydrogens_on_no_anion": 0, "oxygens_with_two_or_more_hydrogens": 1, "quench_ps": 15.0, "structure_from_learned_potential": {"lattice_angstrom": [[10.97, 0.0, 0.0], [-5.485, 9.5, 0.0], [0.0, 0.0, 24.944]], "sites_fractional": [["W", 0.1451, 0.6543, 0.0608], ["S", 0.8122, 0.321, 0.9985], ["S", 0.8108, 0.3197, 0.1238], ["W", 0.3098, 0.9866, 0.0601], ["S", 0.9774, 0.6548, 0.9989], ["S", 0.9787, 0.6536, 0.1238], ["W", 0.1447, 0.1538, 0.0614], ["S", 0.8095, 0.8183, 0.0017], ["S", 0.8109, 0.8204, 0.1253], ["W", 0.3104, 0.4867, 0.0608], ["S", 0.9768, 0.1525, 0.999], ["S", 0.9788, 0.1546, 0.1245], ["W", 0.477, 0.8208, 0.0608], ["S", 0.1437, 0.4864, 0.9982], ["S", 0.1448, 0.4878, 0.1238], ["W", 0.4778, 0.3223, 0.0605], ["S", 0.1421, 0.9862, 0.9984], ["S", 0.146, 0.9882, 0.1241], ["W", 0.6431, 0.6525, 0.0628], ["S", 0.3105, 0.3202, 0.998], ["S", 0.3116, 0.3216, 0.1237], ["W", 0.8114, 0.9873, 0.0624], ["S", 0.4792, 0.6542, 0.9987], ["S", 0.4748, 0.6539, 0.1235], ["W", 0.6452, 0.1541, 0.0605], ["S", 0.3112, 0.8204, 0.9976], ["S", 0.3113, 0.8222, 0.1229], ["W", 0.8109, 0.4868, 0.0615], ["S", 0.4787, 0.1548, 0.9978], ["S", 0.4767, 0.155, 0.1214], ["W", 0.9785, 0.821, 0.0623], ["S", 0.6459, 0.4894, 0.9989], ["S", 0.6437, 0.486, 0.1245], ["W", 0.9781, 0.3202, 0.0614], ["S", 0.6461, 0.987, 0.9986], ["S", 0.6434, 0.9874, 0.1238], ["O", 0.4102, 0.3181, 0.4787], ["Ga", 0.9503, 0.8669, 0.8417], ["Ga", 0.0685, 0.591, 0.39], ["O", 0.522, 0.606, 0.7843], ["Ga", 0.483, 0.8038, 0.2639], ["Ga", 0.4346, 0.7613, 0.5163], ["Ga", 0.3161, 0.3045, 0.4173], ["Ga", 0.6134, 0.7684, 0.5953], ["Ga", 0.3043, 0.5614, 0.3467], ["Ga", 0.7935, 0.3379, 0.8058], ["O", 0.7012, 0.1178, 0.5072], ["O", 0.0685, 0.4517, 0.5378], ["O", 0.1172, 0.2272, 0.3177], ["O", 0.556, 0.1082, 0.2295], ["O", 0.7716, 0.7597, 0.7189], ["O", 0.3292, 0.477, 0.2838], ["O", 0.8135, 0.522, 0.5217], ["O", 0.5951, 0.9974, 0.3934], ["Ga", 0.3585, 0.152, 0.6544], ["O", 0.6392, 0.291, 0.4273], ["O", 0.2242, 0.2898, 0.5611], ["O", 0.8346, 0.6792, 0.8195], ["O", 0.2073, 0.3273, 0.7778], ["O", 0.038, 0.7287, 0.2517], ["Ga", 0.0799, 0.9104, 0.5738], ["O", 0.6515, 0.9583, 0.2862], ["O", 0.6992, 0.0713, 0.7118], ["O", 0.9234, 0.7847, 0.4481], ["O", 0.8543, 0.2672, 0.4003], ["Zr", 0.4731, 0.7694, 0.7791], ["O", 0.5403, 0.6817, 0.2385], ["O", 0.8717, 0.0413, 0.3499], ["O", 0.9071, 0.8798, 0.5409], ["Zr", 0.7006, 0.5886, 0.7574], ["Ga", 0.4772, 0.1681, 0.2873], ["Ga", 0.7182, 0.1456, 0.2676], ["Ga", 0.6801, 0.9059, 0.3572], ["O", 0.6655, 0.9011, 0.8014], ["O", 0.1644, 0.4265, 0.6397], ["O", 0.5086, 0.3794, 0.7535], ["O", 0.8957, 0.2142, 0.2496], ["O", 0.6378, 0.8512, 0.5278], ["Ga", 0.6861, 0.1477, 0.4368], ["O", 0.9599, 0.0773, 0.7077], ["Ga", 0.2203, 0.8236, 0.2889], ["Ga", 0.2192, 0.857, 0.4871], ["O", 0.4575, 0.7496, 0.3381], ["O", 0.8407, 0.1156, 0.8633], ["O", 0.3874, 0.9014, 0.525], ["Zr", 0.2904, 0.6464, 0.6616], ["Ga", 0.2228, 0.4206, 0.5124], ["O", 0.292, 0.8388, 0.6652], ["O", 0.9563, 0.9619, 0.2418], ["Ga", 0.3316, 0.1948, 0.538], ["O", 0.7934, 0.7201, 0.321], ["Ga", 0.4746, 0.2014, 0.7688], ["O", 0.1149, 0.4536, 0.3694], ["O", 0.1164, 0.5717, 0.8229], ["Ga", 0.7693, 0.1018, 0.6422], ["O", 0.1154, 0.6599, 0.4594], ["Ga", 0.61, 0.3826, 0.4842], ["O", 0.3801, 0.9991, 0.3235], ["O", 0.0532, 0.596, 0.6647], ["Zr", 0.0156, 0.2234, 0.3912], ["Ga", 0.8674, 0.4648, 0.6828], ["O", 0.4216, 0.7107, 0.5967], ["O", 0.6141, 0.2035, 0.807], ["O", 0.9133, 0.072, 0.4632], ["Ga", 0.9902, 0.6369, 0.816], ["O", 0.2789, 0.0901, 0.7824], ["O", 0.1746, 0.0088, 0.5053], ["Zr", 0.8284, 0.0689, 0.7725], ["O", 0.3993, 0.4927, 0.3907], ["O", 0.6743, 0.7732, 0.4052], ["Ga", 0.3837, 0.4525, 0.7453], ["O", 0.3043, 0.9454, 0.4231], ["Ga", 0.3986, 0.8604, 0.3869], ["O", 0.9283, 0.2924, 0.7801], ["Ga", 0.1064, 0.7801, 0.6826], ["O", 0.3652, 0.2344, 0.3566], ["Ga", 0.2997, 0.2953, 0.2946], ["O", 0.4341, 0.5118, 0.6698], ["Ga", 0.9534, 0.8273, 0.2838], ["O", 0.4649, 0.1192, 0.7007], ["O", 0.0202, 0.8662, 0.6466], ["O", 0.3773, 0.8766, 0.7962], ["O", 0.8531, 0.315, 0.6442], ["O", 0.6611, 0.6319, 0.5806], ["O", 0.3244, 0.7912, 0.2399], ["O", 0.1372, 0.097, 0.4093], ["O", 0.0967, 0.7575, 0.5493], ["O", 0.8581, 0.4632, 0.8638], ["O", 0.3897, 0.2414, 0.249], ["O", 0.2434, 0.2099, 0.6869], ["O", 0.9939, 0.0237, 0.8008], ["O", 0.5233, 0.2229, 0.5338], ["O", 0.5845, 0.0394, 0.6153], ["Ga", 0.0021, 0.5767, 0.5185], ["O", 0.279, 0.5704, 0.7392], ["Ga", 0.2464, 0.0319, 0.3709], ["O", 0.4129, 0.7454, 0.4413], ["Ga", 0.5404, 0.0703, 0.5478], ["O", 0.4011, 0.5731, 0.5077], ["Ga", 0.796, 0.6883, 0.5143], ["Ga", 0.4968, 0.9725, 0.6826], ["Ga", 0.229, 0.904, 0.8001], ["O", 0.8595, 0.9054, 0.8945], ["O", 0.094, 0.8257, 0.8546], ["O", 0.6708, 0.2618, 0.3111], ["Ga", 0.14, 0.1388, 0.7528], ["O", 0.0809, 0.7836, 0.7542], ["Ga", 0.0004, 0.3429, 0.5993], ["Ga", 0.8086, 0.0266, 0.5249], ["Ga", 0.0147, 0.9775, 0.4636], ["Ga", 0.5092, 0.6337, 0.4392], ["O", 0.4446, 0.3198, 0.6135], ["O", 0.1154, 0.8993, 0.3255], ["Ga", 0.5866, 0.4952, 0.6324], ["Ga", 0.8835, 0.9016, 0.6747], ["O", 0.2191, 0.7196, 0.3504], ["O", 0.2671, 0.0549, 0.5951], ["O", 0.1661, 0.3235, 0.45], ["Ga", 0.2809, 0.3489, 0.6324], ["Ga", 0.7669, 0.3652, 0.3697], ["O", 0.884, 0.5513, 0.3791], ["Ga", 0.9519, 0.0983, 0.2787], ["O", 0.8991, 0.1497, 0.5844], ["O", 0.725, 0.5087, 0.6757], ["O", 0.6535, 0.5718, 0.4608], ["O", 0.7498, 0.9124, 0.6339], ["Ga", 0.1199, 0.4402, 0.7816], ["O", 0.8447, 0.4892, 0.7576], ["O", 0.485, 0.8007, 0.7004], ["Ga", 0.797, 0.6969, 0.3926], ["H", 0.0294, 0.6991, 0.2147], ["H", 0.5595, 0.1558, 0.1963], ["H", 0.4185, 0.5475, 0.264], ["H", 0.6255, 0.7014, 0.2574], ["H", 0.8337, 0.0265, 0.8794], ["H", 0.7788, 0.8222, 0.9078], ["H", 0.932, 0.1891, 0.8749], ["H", 0.9225, 0.4509, 0.8865]]}, "structure_after_r2scan": {"lattice_angstrom": [[10.97, 0.0, 0.0], [-5.485, 9.5, 0.0], [0.0, 0.0, 24.944]], "sites_fractional": [["W", 0.0726, 0.6032, 0.0609], ["S", 0.7392, 0.2699, 0.9988], ["S", 0.7402, 0.2713, 0.1239], ["W", 0.2388, 0.936, 0.0611], ["S", 0.9055, 0.6038, 0.9984], ["S", 0.9064, 0.6034, 0.1242], ["W", 0.0725, 0.1029, 0.0621], ["S", 0.7369, 0.7682, 0.0005], ["S", 0.7398, 0.7697, 0.1252], ["W", 0.2387, 0.4364, 0.0616], ["S", 0.9059, 0.103, 0.9994], ["S", 0.9064, 0.1037, 0.1253], ["W", 0.4055, 0.7696, 0.0618], ["S", 0.072, 0.4357, 0.9983], ["S", 0.0727, 0.4372, 0.1245], ["W", 0.4058, 0.27, 0.0618], ["S", 0.0726, 0.937, 0.9986], ["S", 0.0734, 0.9364, 0.1247], ["W", 0.5712, 0.6021, 0.0627], ["S", 0.2388, 0.2693, 0.9989], ["S", 0.2392, 0.2701, 0.1249], ["W", 0.7393, 0.9369, 0.0625], ["S", 0.406, 0.6031, 0.999], ["S", 0.4038, 0.6023, 0.1249], ["W", 0.5721, 0.1028, 0.0616], ["S", 0.2398, 0.7698, 0.9981], ["S", 0.2379, 0.7693, 0.124], ["W", 0.7387, 0.4372, 0.0614], ["S", 0.4061, 0.1036, 0.9986], ["S", 0.4042, 0.1025, 0.1241], ["W", 0.9066, 0.7705, 0.0617], ["S", 0.5719, 0.437, 0.9989], ["S", 0.5722, 0.4358, 0.1252], ["W", 0.9064, 0.2697, 0.0618], ["S", 0.5729, 0.9363, 0.9991], ["S", 0.5718, 0.9361, 0.125], ["O", 0.4191, 0.3225, 0.4777], ["Ga", 0.968, 0.8781, 0.8434], ["Ga", 0.086, 0.6066, 0.3889], ["O", 0.5403, 0.6178, 0.784], ["Ga", 0.5038, 0.8184, 0.262], ["Ga", 0.4551, 0.7727, 0.5166], ["Ga", 0.3255, 0.3113, 0.4165], ["Ga", 0.6343, 0.7824, 0.596], ["Ga", 0.3213, 0.5757, 0.3469], ["Ga", 0.8122, 0.3492, 0.8063], ["O", 0.7151, 0.1311, 0.506], ["O", 0.0869, 0.4644, 0.5378], ["O", 0.1355, 0.2443, 0.3202], ["O", 0.5748, 0.1267, 0.2293], ["O", 0.7909, 0.7712, 0.719], ["O", 0.345, 0.4922, 0.2837], ["O", 0.8359, 0.537, 0.5214], ["O", 0.6135, 0.0095, 0.3921], ["Ga", 0.3772, 0.164, 0.6545], ["O", 0.6551, 0.307, 0.4278], ["O", 0.2401, 0.2988, 0.5613], ["O", 0.8537, 0.6914, 0.8196], ["O", 0.2247, 0.3386, 0.7773], ["O", 0.0681, 0.7563, 0.2469], ["Ga", 0.0986, 0.9179, 0.5738], ["O", 0.6724, 0.9722, 0.2848], ["O", 0.7178, 0.083, 0.7119], ["O", 0.9389, 0.7968, 0.4453], ["O", 0.8685, 0.2823, 0.4004], ["Zr", 0.4899, 0.7802, 0.7795], ["O", 0.554, 0.6936, 0.2345], ["O", 0.8881, 0.0525, 0.3507], ["O", 0.9281, 0.8864, 0.5395], ["Zr", 0.7191, 0.6003, 0.7579], ["Ga", 0.4925, 0.1847, 0.2863], ["Ga", 0.7329, 0.1603, 0.2697], ["Ga", 0.696, 0.9142, 0.356], ["O", 0.6829, 0.9111, 0.8011], ["O", 0.1841, 0.4393, 0.639], ["O", 0.5262, 0.3903, 0.7539], ["O", 0.9135, 0.2371, 0.255], ["O", 0.6585, 0.8643, 0.5281], ["Ga", 0.6986, 0.1611, 0.4355], ["O", 0.9784, 0.0883, 0.7083], ["Ga", 0.2429, 0.8399, 0.2882], ["Ga", 0.2403, 0.87, 0.4866], ["O", 0.4785, 0.7641, 0.337], ["O", 0.8551, 0.1236, 0.8638], ["O", 0.408, 0.9136, 0.5241], ["Zr", 0.3101, 0.658, 0.6617], ["Ga", 0.239, 0.4307, 0.5127], ["O", 0.3115, 0.8502, 0.6654], ["O", 0.9902, 0.9952, 0.2402], ["Ga", 0.3439, 0.2023, 0.5374], ["O", 0.8194, 0.744, 0.3135], ["Ga", 0.4926, 0.2123, 0.7689], ["O", 0.1305, 0.4679, 0.37], ["O", 0.1359, 0.5854, 0.8214], ["Ga", 0.7879, 0.1151, 0.6423], ["O", 0.1332, 0.6742, 0.4583], ["Ga", 0.618, 0.3924, 0.4849], ["O", 0.3956, 0.0141, 0.3216], ["O", 0.0724, 0.6079, 0.6648], ["Zr", 0.029, 0.2373, 0.3918], ["Ga", 0.8868, 0.4777, 0.6836], ["O", 0.4428, 0.7255, 0.5971], ["O", 0.6327, 0.2149, 0.8067], ["O", 0.9296, 0.0828, 0.4634], ["Ga", 0.009, 0.6492, 0.8163], ["O", 0.2968, 0.102, 0.7826], ["O", 0.1925, 0.0181, 0.505], ["Zr", 0.8462, 0.0787, 0.7729], ["O", 0.4113, 0.5019, 0.3913], ["O", 0.6925, 0.7745, 0.4006], ["Ga", 0.4019, 0.4636, 0.7457], ["O", 0.325, 0.9576, 0.4224], ["Ga", 0.4187, 0.8711, 0.3872], ["O", 0.9459, 0.3022, 0.7811], ["Ga", 0.1263, 0.7922, 0.6827], ["O", 0.3811, 0.246, 0.3558], ["Ga", 0.3163, 0.3111, 0.295], ["O", 0.451, 0.5232, 0.6705], ["Ga", 0.9831, 0.8537, 0.2784], ["O", 0.4826, 0.13, 0.7008], ["O", 0.0381, 0.8762, 0.6464], ["O", 0.3959, 0.8904, 0.7946], ["O", 0.8739, 0.3275, 0.6455], ["O", 0.6824, 0.6464, 0.5834], ["O", 0.3467, 0.809, 0.2388], ["O", 0.1549, 0.1075, 0.4097], ["O", 0.1221, 0.7695, 0.5498], ["O", 0.8762, 0.4756, 0.8637], ["O", 0.4052, 0.2585, 0.2485], ["O", 0.2601, 0.2198, 0.6868], ["O", 0.011, 0.0334, 0.8012], ["O", 0.5373, 0.2345, 0.5343], ["O", 0.6032, 0.0523, 0.6153], ["Ga", 0.023, 0.5909, 0.5184], ["O", 0.2967, 0.5824, 0.7393], ["Ga", 0.2642, 0.0434, 0.3705], ["O", 0.4388, 0.759, 0.4411], ["Ga", 0.5565, 0.0829, 0.5482], ["O", 0.4152, 0.5833, 0.5082], ["Ga", 0.8121, 0.6975, 0.5138], ["Ga", 0.5161, 0.9842, 0.6831], ["Ga", 0.2469, 0.916, 0.8002], ["O", 0.8793, 0.9155, 0.8968], ["O", 0.1128, 0.8368, 0.8547], ["O", 0.6831, 0.275, 0.3127], ["Ga", 0.1576, 0.1496, 0.7532], ["O", 0.0997, 0.7964, 0.7541], ["Ga", 0.019, 0.3563, 0.5994], ["Ga", 0.8227, 0.0431, 0.5237], ["Ga", 0.0307, 0.9876, 0.464], ["Ga", 0.529, 0.6412, 0.4391], ["O", 0.4629, 0.3324, 0.6144], ["O", 0.1283, 0.9049, 0.3278], ["Ga", 0.6044, 0.5077, 0.6339], ["Ga", 0.9027, 0.9133, 0.675], ["O", 0.24, 0.7322, 0.3495], ["O", 0.2844, 0.0657, 0.5953], ["O", 0.1783, 0.3336, 0.4505], ["Ga", 0.299, 0.3594, 0.6325], ["Ga", 0.7823, 0.382, 0.3701], ["O", 0.9012, 0.57, 0.3767], ["Ga", 0.9701, 0.1184, 0.2801], ["O", 0.9151, 0.1641, 0.5832], ["O", 0.7422, 0.5184, 0.6771], ["O", 0.6587, 0.5796, 0.4682], ["O", 0.7714, 0.9277, 0.6339], ["Ga", 0.1372, 0.4509, 0.7813], ["O", 0.8646, 0.5011, 0.7582], ["O", 0.5044, 0.8122, 0.7009], ["Ga", 0.8339, 0.7255, 0.3842], ["H", 0.0684, 0.7315, 0.2099], ["H", 0.5918, 0.1808, 0.1967], ["H", 0.4317, 0.561, 0.2624], ["H", 0.6419, 0.7124, 0.251], ["H", 0.8467, 0.0357, 0.8811], ["H", 0.8063, 0.8329, 0.9145], ["H", 0.9452, 0.1979, 0.8763], ["H", 0.9332, 0.4618, 0.8898]]}, "definitions": "The barrier for holes is the channel's valence edge less the insulator's, and that for electrons is the insulator's conduction edge less the channel's. By our own rule, the glass's valence edge passes over one filled level for every 20 anions, which in oxides usually puts it 0.2 to 0.7 eV under the highest, and with nitrogen can put it further. Its conduction edge passes over up to as many empty levels that are spread over fewer than ten atoms.", "run_times": ["r²SCAN and HSE06 on the channel in our DFT code, 2 runs (3 to 12 atoms): 22 to 28 s each on 16 vCPUs (AMD EPYC, Intel Xeon).", "melt, quench and vibrations of the glass with PET-MAD, 6 runs (120 atoms): 2,066 to 2,532 s each on 4 vCPUs (AMD EPYC).", "r²SCAN relaxation of the glass in our DFT code, 6 runs (120 atoms): 149 to 357 s each on 16 vCPUs (AMD EPYC, Intel Xeon).", "levels of the glass in our DFT code, once with HSE06 and twice with dielectric-dependent PBE0, 6 runs (120 atoms): 392 to 522 s each on 16 vCPUs (AMD EPYC).", "melt and quench of the film with PET-MAD, 16 runs (142 atoms): 2,165 to 2,818 s each on 4 vCPUs (AMD EPYC).", "relaxation of the sheet on the film with PET-MAD and D3, 16 runs (178 atoms): 409 to 990 s each on 4 vCPUs (AMD EPYC).", "r²SCAN+rVV10 relaxation of the stack in our DFT code, 16 runs (178 atoms): 64 to 151 s each on 16 vCPUs (AMD EPYC, Intel Xeon)."]}